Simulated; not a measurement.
{"formula": "Li3DyEr2Te6", "space_group": "C2/m", "property": "refractive index and optical absorption", "method": {"name": "r²SCAN+rVV10 by independent particles, moved to HSE06's gap, without excitons, local fields, phonons or spin–orbit coupling", "program": "our DFT code", "known_error": "We have no test with 4f electrons held in the core, and in our tests on 54 other crystals with direct gaps over 1.2 eV, it missed the refractive index measured below the gap by 3% on average."}, "notes": ["If p, d or f levels of Te form a band edge, spin–orbit coupling mixes them, which can brighten a weak or forbidden transition, though not one that parity forbids. The 4f electrons of Dy and Er are held in the core, so every transition from or to them is missing, and the real crystal can absorb light below these onsets.", "The onsets share the error of HSE06's gap. In our tests on six semiconductors with 4f electrons in the core, HSE06's gap was narrower than the measured one, mostly an edge of absorption, by 0.35 eV on average and by up to 0.6.", "Coordinates of k are in the reciprocal axes of the conventional cell.", "The remaining notes are on the crystal's structure and ground state.", "Dy and Er are calculated as trivalent, with their 4f electrons held in the core, so those moments and levels are left out. Their PAW files are pslibrary's, regenerated with an added f projector that was set by agreement with VASP.", "The gap in r²SCAN+rVV10 is typically 20 to 30% too narrow, by our tests.", "With spin–orbit coupling a gap in r²SCAN+rVV10 is usually too narrow, so it needn't be nearer the real one than the gap without.", "The ground state's values with spin–orbit coupling are our DFT code's without it, plus the changes that VASP finds in r²SCAN, since our DFT code can't add it with our PAW files that hold 4f electrons in the core."], "caution": "Some of these results are doubtful; see the notes after them.", "structure": {"cell": {"a": 7.436, "b": 12.879, "c": 7.427, "beta": 109.45}, "sites": [["Li", "2a", 0, 0, 0], ["Li", "4g", 0, 0.3336, 0], ["Dy", "2d", 0, 0.5, 0.5], ["Er", "4h", 0, 0.1667, 0.5], ["Te", "4i", 0.249, 0, 0.7536], ["Te", "8j", 0.248, 0.1676, 0.2466]], "relaxed_in": "r²SCAN+rVV10", "starting_structure": "a calculated one from the Alexandria database"}, "values": {"refractive_index_at_long_wavelengths": 2.76, "electronic_permittivity": 7.63, "refractive_index_at_589_nm": 3.12, "refractive_index_at_589_nm_by_polarisation": {"perpendicular to the ab plane": 2.95, "along b": 3.21, "along a": 3.21}, "birefringence_at_long_wavelengths": 0.136, "birefringence_at_589_nm": 0.262, "abbe_number": null, "onset_of_direct_absorption_at_1_per_μm_eV": 2.86, "onset_above_band_gap_eV": 1.29, "onset_of_direct_absorption_at_10_per_μm_eV": 2.95, "direct_absorption_at_589_nm_per_μm": 0, "efficiency_of_an_ideal_solar_cell_0.5_μm_thick_by_direct_absorption_percent": 3.1}, "ground_state": {"method": "r²SCAN+rVV10", "program": "our DFT code", "energy_above_hull_meV_per_atom": 0, "magnetic_order_without_4f_moments": "none"}, "notes_on_the_results": {"notes": ["Every transition is moved up by 0.35 eV, which makes the least direct gap 2.25 eV, as in HSE06. The band gap in HSE06 is 1.57 eV, and without phonons nothing is absorbed between the two.", "The transition across r²SCAN+rVV10's least direct gap, at a point near k = (0, 0.74, 0), is forbidden or nearly so: its Kane energy 2|p|²/m is under 0.01 eV. The first transition at that point whose mean Kane energy is 1 eV or more lies 0.82 eV higher.", "Direct absorption that is under 1 per μm, but can still matter in a thick piece, begins at the least direct gap of 2.25 eV.", "The polarisations' onsets lie close together: their spread, from where one reaches 1 per μm to where all do, is 0.03 eV.", "Up to 9 eV, the mean ε₂, smoothed by 0.1 eV, has peaks of 18 at 3.1 eV and 12 at 5.8 eV.", "The mean index rises by 0.4483 from 656 to 486 nm, for an Abbe number of 4.7, which doesn't count, since the crystal absorbs at or near those wavelengths.", "Sunlight (AM1.5G) offers 26.4 mA/cm² above the band gap of 1.57 eV, of which a film 500 nm thick on a mirror, with no reflection at its front, absorbs 2.8 by direct transitions. With only the radiative loss of a perfect absorber with that gap, a film's efficiency would be 3.1%. With so indirect a gap a real film also absorbs with a phonon's help, as silicon does, and could be far more efficient.", "Spin–orbit coupling, which is left out, narrows the least direct gap by an estimated 0.12 eV, and may move the onsets by as much. A solar cell's efficiency could be far from this one.", "The remaining notes are on the crystal's structure and ground state.", "The ground state's band edges weren't searched for again with spin–orbit coupling, so its gap with that may be too wide."]}, "run_times": {"this_property": ["Our DFT code, HSE06 single point with band energies (12 atoms, 60 k-points, bands at 3 k-points): 3.8 min on 16 vCPUs (Intel Xeon).", "Our DFT code, r²SCAN+rVV10 single point with independent-particle optics (12 atoms, 60 k-points, 30-point k-mesh for the optics, 144 bands, k·p interpolation between the k-points): 9.5 min on 4 vCPUs (Intel Xeon).", "Our DFT code, r²SCAN+rVV10 single point with independent-particle optics (12 atoms, 60 k-points, 1 k-point for the optics, 38 empty bands): 83 s on 4 vCPUs (Intel Xeon).", "Together these used 1.7 vCPU-hours."]}}